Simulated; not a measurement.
{"title": "Selective deposition: the packing of a layer of aniline on bare amorphous Al₂O₃", "series": [{"series": "Selective deposition: a layer of aniline on each surface", "what_changes": "the surface"}, {"series": "Selective deposition: a layer of each inhibitor on bare amorphous Al₂O₃", "what_changes": "the inhibitor"}], "layer": "a layer of C₆H₆N and H from aniline, held by N–Al bonds", "equation": "aniline → C₆H₆N* + H*", "notation": "A star marks what is bound to the surface. The bonds to the face that are named or listed are only those of each molecule's largest fragment.", "method": {"slab": "The slab was cut from a glass that the learned potential PET-MAD-S 1.6 quenched from the melt, and that r²SCAN+rVV10 relaxed to zero stress. Its lower part is held, and carries three split water molecules. That potential placed the water, and annealed the slab, and r²SCAN+rVV10 then chose among several forms. For this record DFT relaxed all but the 52 held atoms of the slab's 99 (Al₃₆H₆O₅₇), in a periodic cell of 10.36 by 10.70 Å at 90° (1.11 nm²) that is 30 Å high.", "dft": "Plane-wave PAW DFT, with a cutoff of 540 eV (around which the plane waves fade out), the Γ point alone, Gaussian smearing of 0.01 eV and a dipole correction. Each gas is one molecule in a box, at the same cutoff. Structures were converged on r²SCAN+rVV10's own forces, nearly always to 0.04 eV/Å, and to 0.1 unless a doubt says otherwise, by our optimiser, in which a learned potential only chooses the next point. Each energy is then a single point with a search for lower electronic states, magnetic ones included. The values in HSE06-D3(BJ), optB88-vdW, rev-vdW-DF2 and ωB97M-V are such single points on r²SCAN+rVV10's structures, and not those methods' own minima or saddles.", "form": "Its form is the product of a first reaction on the clean face: scission of its N–H bond. Our rule on r²SCAN+rVV10's rates picked it as the likeliest to last, of the forms that were calculated.", "search": "Molecules were added one at a time, from 405 starts in all, which the potential PET-MAD (PET-MAD-S 1.6, learned from r²SCAN without spin), with D3(BJ) added, relaxed and ranked. The molecules could change their sites, and evenly spaced starts were tried too. The best were also annealed from 450 K with a second learned potential. At each listed coverage DFT took a few steps from the best few of each search, and relaxed the lowest. A lower packing may exist."}, "known_errors": ["This method's transition states missed our check against measurements: r²SCAN+rVV10 put 18 of 19, mostly of small molecules on silicon and metals, lower against the gas than experiments do, and was off by 0.38 eV on average (76% of their mean size, or 3.7 decades in a rate at 250 °C), and rev-vdW-DF2 by 0.30 eV (59%). A second check judged r²SCAN+rVV10's mean errors by pass marks that we fixed beforehand. Its measurements are mostly of small molecules, and its desorptions mostly of weakly bound ones, near 200 K. The 55 free-energy barriers to desorption from metals were 22% off, mostly too high, which passes, but is no better than guessing one value for all (rev-vdW-DF2 was 30% off, mostly too low, and misses). Without Au and Ag r²SCAN+rVV10's error is 32%, which would miss. The 31 on bare oxides and graphite were 18% off, which passes (rev-vdW-DF2 was 29% off, and misses). The 20 prefactors of desorption were 1.5 decades off, mostly too high, which only just passes, but is no better than guessing one value for all. The 16 free-energy barriers to a first reaction on metals were 26% off, mostly too low, which misses (rev-vdW-DF2 was 26% off, mostly too low, and misses). The 14 free-energy barriers to a layer's decomposition on metals were 51% off, mostly too high, which misses, and is no better than guessing one value for all (rev-vdW-DF2 was 50% off, and misses). The worst was four times too high, in a perfect layer that left its fragments no free site, and 3 more layers gave no value. The 10 chances that a precursor reacts at a collision were 4.2 decades off, too high in 8, which misses, and is no better than guessing one value for all (rev-vdW-DF2 was 4.0 decades off, too high in 8, and misses). About half of those references are our estimates from the dose that saturates a face, whereas the calculation is for its best site. The 12 chances that H₂ or CH₄ reacts at a collision with a metal were 1.6 decades off, too high in 12, which passes (rev-vdW-DF2 was 1.0 decades off, too high in 10, and passes). The 43 full layers' densities were 27% off, which misses. On metals the outcome was right for 42 of 43 molecules that react on heating, and 18 of 27 that leave whole, which misses. Another 5 of its slowest cases hadn't ended. No rate was checked for a precursor of Mo, Ru or Hf, on a native oxide, or for any precursor on a layer.", "Of 30 random early layers that were searched again, twice as hard and from another seed, 28 (nine on conductors) were compared in r²SCAN+rVV10, as the other two had since been given another form. The full layer's count changed in 10 (36%), by one molecule in seven and by two in three, so its density is rough. At the same coverage the mean energy of adding moved by 0.05 eV on average (4% of its mean size), either way. The first molecule's moved by over 0.1 eV in five, and by 0.69 eV (32%) at most.", "This is one patch of 1.1 nm² of one glass, whose sites differ from each other and from other patches'.", "Every molecule takes one form, that of the first on the clean face, and counts only if it lies about as close to the face as that. Later reactions, such as further bonds to the face or cross-links, are left out, as are the barriers to adding each molecule. The cell holds a whole number of molecules, so the density comes in steps of 0.90 per nm². A real layer has disorder and gaps that so small a cell can't show.", "Energies are electronic ones, extrapolated to no smearing, with no zero-point, thermal or entropy terms and no spin–orbit coupling. They hold for this slab and coverage, and the slab's size wasn't varied for this case.", "These are calculated steps on ideal slabs, and no forecast of whether or where a film grows, even where the methods agree. A rule that we built on such steps called 22 of 50 published cases of selective deposition rightly (44%), where always saying “no selectivity” gets 25."], "coverages": {"about": "An energy of adding is the equation's, for each molecule that was added since the row before, and is negative where that is favourable. Heights are those of each molecule's top atom above the clean face's four highest heavy atoms. The hidden share and the widest opening (a circle's diameter) are of the molecules' van der Waals spheres, seen from straight above. The spacing is the mean distance to the nearest molecule's foot. Charges are Bader's, for each molecule's largest fragment. All but the energies are r²SCAN+rVV10's.", "in_order": [{"molecules": 0, "per_nm2": 0.0, "dipole_e_Å": -0.66, "levels_from_the_vacuum_eV": {"highest_filled": -7.21, "lowest_empty": -2.88}}, {"molecules": 1, "per_nm2": 0.9, "energy_of_adding_eV": {"r²SCAN+rVV10": -1.95, "rev-vdW-DF2": -1.81, "optB88-vdW": -1.91, "HSE06-D3(BJ)": -1.99, "ωB97M-V": -2.02}, "bonds_to_the_face": {"N–Al": {"for_each_molecule": 1.0, "mean_Å": 1.81}}, "heights_Å": [5.8], "spacing_Å": 10.4, "hidden_share": 0.25, "widest_opening_Å": 8.0, "charge_e": -0.83, "protons_on_the_face": {"O–H": 1}, "dipole_e_Å": -0.66, "levels_from_the_vacuum_eV": {"highest_filled": -5.04, "lowest_empty": -2.82}}, {"molecules": 2, "per_nm2": 1.8, "bonds_to_the_face": {"N–Al": {"for_each_molecule": 1.5, "mean_Å": 1.93}}, "hydrogen_bonds": {"the face's O–H to its N": {"for_each_molecule": 0.5, "mean_Å": 1.9}, "its N–H to the face's O": {"for_each_molecule": 0.5, "mean_Å": 2.11}}, "heights_Å": [5.6, 5.7], "spacing_Å": 3.1, "hidden_share": 0.46, "widest_opening_Å": 6.0, "charge_e": -0.82, "protons_on_the_face": {"O–H": 2}, "dipole_e_Å": -0.11, "levels_from_the_vacuum_eV": {"highest_filled": -5.02, "lowest_empty": -1.97}}, {"molecules": 3, "per_nm2": 2.7, "is": "the full layer", "bonds_to_the_face": {"N–Al": {"for_each_molecule": 1.3, "mean_Å": 1.94}}, "hydrogen_bonds": {"the face's O–H to its N": {"for_each_molecule": 0.3, "mean_Å": 1.8}, "its N–H to the face's O": {"for_each_molecule": 0.3, "mean_Å": 2.03}}, "heights_Å": [5.3, 5.6, 5.6], "spacing_Å": 3.5, "hidden_share": 0.68, "widest_opening_Å": 4.4, "charge_e": -0.81, "protons_on_the_face": {"O–H": 3}, "dipole_e_Å": 0.1, "levels_from_the_vacuum_eV": {"highest_filled": -4.69, "lowest_empty": -1.76}}, {"molecules": 4, "per_nm2": 3.6, "is": "one more than the full layer", "bonds_to_the_face": {"N–Al": {"for_each_molecule": 1.0, "mean_Å": 1.93}}, "hydrogen_bonds": {"its N–H to the face's O": {"for_each_molecule": 0.2, "mean_Å": 2.19}}, "formulas_after_protons_moved": {"C₆H₆N": 3, "C₆H₇N": 1}, "heights_Å": [3.3, 3.9, 5.4, 6.4], "spacing_Å": 3.2, "hidden_share": 0.98, "widest_opening_Å": 0.7, "charge_e": -0.62, "protons_on_the_face": {"O–H": 3}, "dipole_e_Å": -0.24, "levels_from_the_vacuum_eV": {"highest_filled": -5.08, "lowest_empty": -2.27}}]}, "full_layer": {"criterion": "By our own criterion the layer is full once further molecules would each gain over 0.7 eV less than the first, on average. That includes 0.2 eV, as its first molecule lies deeper than in the separate calculation on the clean face. The rest is the least limit that we use.", "molecules": 3, "per_nm2": 2.7, "count_by_each_method_among_the_listed_coverages": {"r²SCAN+rVV10": 3, "rev-vdW-DF2": 3, "optB88-vdW": 3, "HSE06-D3(BJ)": 3, "ωB97M-V": 2}}, "values": [{"quantity": "the energy of adding the first molecule", "eV": {"r²SCAN+rVV10": -1.95, "rev-vdW-DF2": -1.81, "optB88-vdW": -1.91, "HSE06-D3(BJ)": -1.99, "ωB97M-V": -2.02}, "agreement": "The slab's 5 methods with dispersion agree on the sign, and span 0.21 eV, or 11% of r²SCAN+rVV10's value."}, {"quantity": "the mean energy of adding a molecule, up to the full layer", "eV": {"r²SCAN+rVV10": -1.53, "rev-vdW-DF2": -1.4, "optB88-vdW": -1.58, "HSE06-D3(BJ)": -1.6, "ωB97M-V": -1.56}, "agreement": "The slab's 5 methods with dispersion agree on the sign, and span 0.20 eV, or 13% of r²SCAN+rVV10's value."}], "structure": {"about": "The full layer as r²SCAN+rVV10 relaxed it, in Å, without the hydrogens on carbon. The vacuum lies along +z.", "cell_in_the_plane": [[10.36, 0.0], [-0.07, 10.7]], "molecules": ["N 0.62 6.03 17.85; C 1.29 4.93 18.38; C 1.56 3.80 17.59; C 2.25 2.72 18.11; C 2.66 2.70 19.44; C 2.37 3.80 20.24; C 1.70 4.90 19.72; H 0.41 6.70 18.58; H 1.12 8.83 16.27", "N 8.27 9.43 16.87; C 9.28 9.44 17.83; C 10.55 9.99 17.55; C 11.57 9.93 18.49; C 11.37 9.34 19.73; C 10.11 8.83 20.03; C 9.08 8.86 19.09; H 7.38 9.21 17.31; H 8.55 7.77 16.23", "N 7.39 1.59 16.15; C 7.59 1.85 17.53; C 8.88 2.04 18.04; C 9.08 2.33 19.39; C 8.00 2.43 20.25; C 6.71 2.25 19.75; C 6.50 1.97 18.41; H 6.40 1.71 15.96; H 8.79 4.24 16.74"], "atoms_of_the_face_that_they_are_bonded_to": "O 8.87 6.84 16.04; Al 8.65 2.53 14.98; O 1.31 8.05 15.71; Al 8.04 10.48 15.33; Al 0.27 6.61 16.18; O 8.56 4.23 15.80"}, "run_times": ["search for a layer's packing with the learned potential PET-MAD and D3(BJ), 4 runs (113 to 155 atoms): 566 to 773 s each on 32 vCPUs (AMD EPYC).", "r²SCAN+rVV10 relaxation, with the learned potential PET-MAD choosing the steps, 3 runs (99 to 127 atoms): 32 to 123 s each on 16 vCPUs (AMD EPYC).", "r²SCAN+rVV10 single point, with a search for lower electronic states, 7 runs (99 to 155 atoms): 46 to 267 s each on 16 vCPUs (AMD EPYC, Intel Xeon).", "anneals by molecular dynamics, and relaxations with a learned potential, and not DFT, 4 runs (113 to 155 atoms): 30 to 113 s each on one shared H100.", "r²SCAN+rVV10 start of a relaxation, with the learned potential PET-MAD choosing the steps, 20 runs (113 to 155 atoms): 37 to 134 s each on 16 vCPUs (AMD EPYC, Intel Xeon).", "r²SCAN+rVV10 relaxation of a molecule in the DFT code, with the learned potential PET-MAD choosing the steps (14 atoms): 20 s on 8 vCPUs (AMD EPYC).", "r²SCAN+rVV10 single point of a molecule in the DFT code, with a search for lower electronic states (14 atoms): 36 s on 8 vCPUs (AMD EPYC).", "search for a layer's weakest molecule with the learned potential PET-MAD and D3(BJ) (141 atoms): 143 s on 16 vCPUs (AMD EPYC).", "rev-vdW-DF2 single point, with a search for lower electronic states, 5 runs (99 to 155 atoms): 59 to 83 s each on 16 vCPUs (Intel Xeon).", "optB88-vdW single point, with a search for lower electronic states, 5 runs (99 to 155 atoms): 34 to 74 s each on 16 vCPUs (AMD EPYC, Intel Xeon).", "HSE06-D3(BJ) single point, with a search for lower electronic states, 5 runs (99 to 155 atoms): 115 to 1,049 s each on 16 vCPUs (AMD EPYC, Intel Xeon).", "ωB97M-V single point, with a search for lower electronic states, 5 runs (99 to 155 atoms): 383 to 918 s each on 16 vCPUs (AMD EPYC, Intel Xeon).", "rev-vdW-DF2 single point of a molecule in the DFT code, with a search for lower electronic states (14 atoms): 19 s on 8 vCPUs (AMD EPYC).", "optB88-vdW single point of a molecule in the DFT code, with a search for lower electronic states (14 atoms): 20 s on 8 vCPUs (AMD EPYC).", "HSE06-D3(BJ) single point of a molecule in the DFT code, with a search for lower electronic states (14 atoms): 27 s on 8 vCPUs (AMD EPYC).", "ωB97M-V single point of a molecule in the DFT code, with a search for lower electronic states (14 atoms): 63 s on 8 vCPUs (AMD EPYC)."]}